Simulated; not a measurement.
{"formula": "TaRuSb", "space_group": "F-43m", "property": "second-order optical susceptibility", "method": {"name": "r²SCAN perturbation theory to third order, for the electrons at low frequency with the ions held", "program": "The DFT code, with our own scripts for the figures over directions", "known_error": "In our tests on CdTe, ZnGeP₂, GaAs and ZnO, whose gaps in r²SCAN are under 1.5 eV, the largest entries were 1.2, 1.2, 1.35 and 3.2 times those measured with infrared light (ZnO's by Zu et al., arXiv:2304.14532), and a smaller entry was far rougher."}, "notes": ["The response has local fields but no excitons, and keeps r²SCAN's own gap, which is about 0.9 eV on its k-mesh, though a mesh can miss the band edges.", "d is half of χ⁽²⁾, in Voigt's notation with x, y and z along a, b and c. Symmetry, and Kleinman's at low frequency, gives the entries that aren't listed, and all change sign in the inverted crystal.", "A powder's d is Kurtz and Perry's root mean square over orientations, which ignores phase matching. The largest d is a size, without its sign.", "Miller's ratio is the powder's d over the cube of the mean linear susceptibility.", "A direction in square brackets is a lattice vector's.", "The values leave out spin–orbit coupling."], "caution": "The crystal's structure or ground state is in some doubt; see the notes after the results.", "values": {"powder_d_pm_per_V": 32.8, "largest_d_with_pump_and_harmonic_polarised_alike_pm_per_V": 44.8, "light_polarised_for_that_d": "along [111]", "d_pm_per_V": {"d14": 38.8}, "refractive_index": 4.199, "miller_ratio_pm_per_V": 0.007}, "structure": {"cell": {"a": 6.153}, "sites": [["Ta", "4a", 0, 0, 0], ["Ru", "4c", 0.25, 0.25, 0.25], ["Sb", "4b", 0.5, 0.5, 0.5]], "relaxed_in": "r²SCAN", "starting_structure": "a calculated one from the Materials Project"}, "ground_state": {"method": "r²SCAN", "program": "dft", "energy_above_hull_meV_per_atom": 0, "magnetic_order": "none"}, "notes_on_the_results": {"notes": ["The remaining notes are on the crystal's structure and ground state.", "Without spin–orbit coupling, a narrow gap in r²SCAN of a compound of Sb, Te, Hg or Tl can be too wide as well as too narrow."]}, "run_times": {"this_property": ["r²SCAN DFPT Raman tensors and χ⁽²⁾ with their ground state (3 atoms, 6×6×6 k-mesh, 8×8×8 k-mesh for the density and further k-points of its own for the field's response): 10 s on 16 vCPUs (AMD EPYC)."]}}